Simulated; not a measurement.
{"formula": "Ba2AgCuS2F2", "space_group": "P-4m2", "property": "refractive index and optical absorption", "method": {"name": "r²SCAN by independent particles, moved to HSE06's gap, without excitons, local fields, phonons or spin–orbit coupling", "program": "dft", "known_error": "In our tests on 54 crystals with direct gaps over 1.2 eV, it missed the refractive index measured below the gap by 3% on average, while Abbe numbers were about a quarter too high, and absorption near the edge was often only half the measured."}, "notes": ["The onsets share the error of HSE06's gap. In our tests on 80 compounds of Cu or Ag, HSE06 missed the measured gap by 0.35 eV on average, and was usually too narrow.", "The remaining notes are on the crystal's structure and ground state.", "r²SCAN puts Cu's and Ag's filled d levels too high, so such a compound's gap is typically 0.6 to 1.1 eV too narrow, and can close."], "values": {"refractive_index_at_long_wavelengths": 2.19, "electronic_permittivity": 4.8, "refractive_index_at_589_nm": 2.3, "refractive_index_at_589_nm_by_polarisation": {"across c": 2.34, "along c": 2.22}, "birefringence_at_long_wavelengths": 0.078, "birefringence_at_589_nm": 0.112, "abbe_number": null, "onset_of_direct_absorption_at_1_per_μm_eV": 2.76, "onset_above_band_gap_eV": 0.05, "onset_of_direct_absorption_at_10_per_μm_eV": 3.82, "direct_absorption_at_589_nm_per_μm": 0, "efficiency_of_an_ideal_solar_cell_0.5_μm_thick_by_direct_absorption_percent": 7.3}, "structure": {"cell": {"a": 4.184, "c": 9.2}, "sites": [["Ag", "1a", 0, 0, 0], ["Ba", "2g", 0, 0.5, 0.3279], ["Cu", "1b", 0.5, 0.5, 0], ["S", "2g", 0, 0.5, 0.8383], ["F", "1c", 0.5, 0.5, 0.5], ["F", "1d", 0, 0, 0.5]], "relaxed_in": "r²SCAN", "starting_structure": "a calculated one from the Open Quantum Materials Database"}, "ground_state": {"method": "r²SCAN", "program": "dft", "energy_above_hull_meV_per_atom": 32, "magnetic_order": "none"}, "notes_on_the_results": {"notes": ["Every transition is moved up by 0.79 eV, which makes the least direct gap 2.71 eV, as in HSE06. That is also its band gap.", "The transition across r²SCAN's least direct gap, at Γ, is allowed: its Kane energy 2|p|²/m is 1.25 eV, as a mean over polarisations (1.9 across c and 0.00 along c). That is summed over the 2 transitions within about 0.03 eV of the lowest.", "Some polarisation reaches 1 per μm at 2.74 eV, and at 3.35 eV all of them do, a spread of 0.62 eV. By axis, it is first reached at 2.74 eV across c and 3.35 eV along c.", "Up to 10 eV, the mean ε₂, smoothed, has peaks of 4.4 at 5.0 eV, 6.6 at 6.3 eV and 5.0 at 8.0 eV.", "The mean index rises by 0.1050 from 656 to 486 nm, for an Abbe number of 12.4, which doesn't count, since the crystal absorbs at or near those wavelengths.", "Sunlight (AM1.5G) offers 3.9 mA/cm² above the band gap of 2.71 eV, of which a film 500 nm thick on a mirror, with no reflection at its front, absorbs 3.3. With only the radiative loss of a perfect absorber with that gap, a film's efficiency would be 7.3%."]}, "run_times": {"this_property": ["HSE06 single point (8 atoms, 64 k-points): 16 s on 16 vCPUs (AMD EPYC).", "r²SCAN single point with independent-particle optics, 2 runs (8 atoms, 100 k-points): 12 s (1 k-point for the optics, 24 empty bands) and 2.4 min (42 empty bands) on 4 vCPUs (AMD EPYC).", "Together these used 15 vCPU-minutes."]}}